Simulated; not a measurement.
{"formula": "MnV3(PO4)4", "space_group": "Pm", "property": "effective masses", "method": {"name": "r²SCAN+U without spin–orbit coupling or phonons, as the bare bands' conductivity masses, averaged over each edge's carriers at 300 K", "program": "The DFT code and BoltzTraP2 26.3.1"}, "notes": ["A carrier's mass is the harmonic mean over directions.", "The distance to the next band is the least at one k-point, among the states within 0.1 eV of the edge.", "A density-of-states mass is that of one band with both spins which would hold as many carriers.", "The moments are held in their order, which a real crystal may have lost at 300 K. Another order, even of nearly the same energy, can halve or double a heavy mass.", "Values are capped at 50 mₑ. A heavier mass is only rough, and the interpolation's noise can make it far too light.", "These masses can depend strongly on the U, and with the same U two codes differed by a quarter in one of our tests. Real carriers in such a crystal may hop as small polarons, which are left out.", "Coordinates of k are in the reciprocal axes of the conventional cell.", "The remaining notes are on the crystal's structure and ground state.", "In our tests on oxides, the gap in r²SCAN with a U missed measured ones by 0.5 eV on average, and was about as often too wide as too narrow.", "r²SCAN+U can choose the wrong magnetic order, or give one to a crystal that really has none."], "caution": "Some of these results are doubtful; see the notes after them.", "structure": {"cell": {"a": 4.837, "b": 5.797, "c": 9.898, "beta": 90.77}, "sites": [["Mn", "1a", 0.0215, 0, -0.0006], ["V", "1a", 0.4383, 0, 0.5063], ["V", "1b", 0.5278, 0.5, 0.0552], ["V", "1b", 0.9392, 0.5, 0.5426], ["P", "1a", 0.5453, 0, 0.1873], ["P", "1a", 0.8716, 0, 0.6788], ["P", "1b", 0.0928, 0.5, 0.8735], ["P", "1b", 0.3668, 0.5, 0.3675], ["O", "1a", 0.178, 0, 0.6502], ["O", "1a", 0.2375, 0, 0.1711], ["O", "1a", 0.6307, 0, 0.3347], ["O", "1a", 0.811, 0, 0.8265], ["O", "1b", 0.1189, 0.5, 0.7213], ["O", "1b", 0.3002, 0.5, 0.2166], ["O", "1b", 0.6751, 0.5, 0.3937], ["O", "1b", 0.7877, 0.5, 0.9091], ["O", "2c", 0.2548, 0.2996, 0.9445], ["O", "2c", 0.2206, 0.2949, 0.4413], ["O", "2c", 0.6835, 0.211, 0.1122], ["O", "2c", 0.7229, 0.2058, 0.6031]], "relaxed_in": "r²SCAN+U (U = 1.7 eV on Mn and 1 eV on V)", "starting_structure": "a calculated one from the Materials Project"}, "values": {"electron_mass_mₑ": 6.2, "electron_masses_by_direction_mₑ": {"along b": 4.0, "along a": 4.8, "along c": 33}, "electron_density_of_states_mass_mₑ": 4.7, "effective_density_of_conduction_states_at_300_K_per_cm3": 2.6e+20, "conduction_bottom_at": "near k = (0.49, 0.27, 0.48)", "distance_to_the_next_conduction_band_of_its_spin_eV": 0.43, "distance_to_the_conduction_bottom_of_the_other_spin_eV": 1.51, "hole_mass_mₑ": 5.1, "hole_masses_by_direction_mₑ": {"along a": 3.4, "along b": 3.7, "along c": "over 50"}, "hole_density_of_states_mass_mₑ": 4.2, "effective_density_of_valence_states_at_300_K_per_cm3": 2.1e+20, "valence_top_at": "zone-boundary point k = (0, 0.5, 0)", "distance_to_the_next_valence_band_of_its_spin_eV": 0.03, "distance_to_the_valence_top_of_the_other_spin_eV": 1.96}, "ground_state": {"method": "r²SCAN+U", "program": "dft", "energy_above_hull_meV_per_atom": 44, "magnetic_order": "ferromagnetic"}, "notes_on_the_results": {"notes": ["Holes, whose edge lies at the zone-boundary point k = (0, 0.5, 0): 3.35 mₑ along a, 3.68 along b and 63 along c, with a harmonic mean of 5.11. Their density-of-states mass, that of one band with both spins which would hold as many carriers as all their valleys do, is 4.15 mₑ. At the edge's own wavevector, the next band of its spin lies 0.08 eV lower. Among the states within 0.1 eV of the edge, that vertical distance falls to about 0.03 eV. The other spin's edge lies about 1.96 eV lower.", "HSE06 puts the conduction bottom at zone-boundary point k = (0.5, 0.5, −0.5), so the electrons' masses may differ from these.", "HSE06 puts the valence top at zone-boundary point k = (0, 0.5, 0.5), so the holes' masses may differ from these.", "The gap of these bands, 0.14 eV, is well under HSE06's, 0.93, but HSE06 can overstate the gaps of such compounds, so either may be the nearer.", "The real crystal may be a metal, without these band edges."], "on_the_method": {"known_error": "We have no test on magnets or on bands as narrow as its electrons' and holes', whose masses depend strongly on the functional and the U, and whose real carriers often hop as small polarons."}}, "run_times": {"this_property": ["r²SCAN+U single point with band energies, 6 runs (24 atoms, 144 k-points, spin-polarised): from 33 s (bands at 2 k-points) to 1.7 min (bands at 320 k-points) on 16 vCPUs (AMD EPYC), summing to 6.6 min.", "BoltzTraP2, band interpolation and Boltzmann transport (24 atoms, 5 bands, 344 irreducible k-points): 5 s on 4 vCPUs (AMD EPYC).", "Together these used 1.8 vCPU-hours."]}}